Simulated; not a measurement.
{"formula": "RbTlMgBr6", "space_group": "P312", "property": "refractive index and optical absorption", "method": {"name": "r²SCAN+rVV10 by independent particles, moved to HSE06's gap, without excitons, local fields, phonons or spin–orbit coupling", "program": "dft", "known_error": "In our tests on 54 crystals with direct gaps over 1.2 eV, it missed the refractive index measured below the gap by 3% on average, while Abbe numbers were about a quarter too high, and absorption near the edge was often only half the measured."}, "notes": ["If p, d or f levels of Tl form a band edge, spin–orbit coupling mixes them, which can brighten a weak or forbidden transition, though not one that parity forbids, and can shrink the spread between polarisations.", "The onsets share the error of HSE06's gap. In our tests on 150 semiconductors to which it gave 1 to 4 eV, HSE06 missed the measured gap by 0.3 eV on average, and was up to about 1 eV too narrow in ionic ones.", "The remaining notes are on the crystal's structure and ground state.", "The gap of a halide in r²SCAN+rVV10 is typically 25 to 35% too narrow, by our tests.", "With spin–orbit coupling a gap in r²SCAN+rVV10 is usually too narrow, so it needn't be nearer the real one than the gap without."], "caution": "Some of these results are doubtful; see the notes after them.", "structure": {"cell": {"a": 6.996, "c": 7.454}, "sites": [["Rb", "1a", 0, 0, 0], ["Tl", "1d", "1/3", "2/3", 0.5], ["Mg", "1f", "2/3", "1/3", 0.5], ["Br", "6l", 0.3755, 0.01, 0.2886]], "relaxed_in": "r²SCAN+rVV10", "starting_structure": "a calculated one from the Alexandria database"}, "values": {"refractive_index_at_long_wavelengths": 1.89, "electronic_permittivity": 3.58, "refractive_index_at_589_nm": 2.0, "refractive_index_at_589_nm_by_polarisation": {"across c": 2.04, "along c": 1.93}, "birefringence_at_long_wavelengths": 0.064, "birefringence_at_589_nm": 0.11, "abbe_number": null, "onset_of_direct_absorption_at_1_per_μm_eV": 2.75, "onset_above_band_gap_eV": 0.06, "onset_of_direct_absorption_at_10_per_μm_eV": 3.06, "direct_absorption_at_589_nm_per_μm": 0, "efficiency_of_an_ideal_solar_cell_0.5_μm_thick_by_direct_absorption_percent": 7.7}, "ground_state": {"method": "r²SCAN+rVV10", "program": "dft", "energy_above_hull_meV_per_atom": 29, "magnetic_order": "none"}, "notes_on_the_results": {"notes": ["Every transition is moved up by 0.64 eV, which makes the least direct gap 2.70 eV, as in HSE06. That is also its band gap, to within 0.02 eV.", "The transition across r²SCAN+rVV10's least direct gap, at Γ, is weak: its Kane energy 2|p|²/m is 0.46 eV, as a mean over polarisations (0.68 across c and 0.00 along c). That is summed over the 2 transitions within about 0.03 eV of the lowest. The first transition at that point whose mean Kane energy is 1 eV or more lies 0.20 eV higher.", "Some polarisation reaches 1 per μm at 2.73 eV, and at 2.98 eV all of them do, a spread of 0.25 eV. By axis, it is first reached at 2.73 eV across c and 2.98 eV along c.", "Up to 10 eV, the mean ε₂, smoothed by 0.1 eV, has peaks of 2.7 at 3.5 eV, 1.6 at 4.1 eV, 4.3 at 5.2 eV and 5.3 at 7.9 eV.", "The mean index rises by 0.1355 from 656 to 486 nm, for an Abbe number of 7.4, which doesn't count, since the crystal absorbs at or near those wavelengths.", "Sunlight (AM1.5G) offers 4.1 mA/cm² above the band gap of 2.69 eV, of which a film 500 nm thick on a mirror, with no reflection at its front, absorbs 3.5. With only the radiative loss of a perfect absorber with that gap, a film's efficiency would be 7.7%.", "Spin–orbit coupling, which is left out, narrows the least direct gap by 0.13 eV, and may move the onsets by as much."]}, "run_times": {"this_property": ["HSE06 single point with band energies (9 atoms, 48 k-points, bands at 4 k-points): 17 s on 16 vCPUs (AMD EPYC).", "r²SCAN+rVV10 single point with independent-particle optics (9 atoms, 4×4×4 k-mesh, 92 bands, k·p interpolation between the k-points): 38 s on 4 vCPUs (Intel Xeon).", "r²SCAN+rVV10 single point with independent-particle optics (9 atoms, 4×4×4 k-mesh, 1 k-point for the optics, 19 empty bands): 16 s on 4 vCPUs (AMD EPYC).", "Together these used 8.1 vCPU-minutes."]}}